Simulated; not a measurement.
{"material": "R3m NiS(10-11) on Pmmn Ag₃Sn(001)", "family": "joints between two conductors", "design": {"substrate": "Ag3Sn", "film": "NiS", "fit": 1}, "method": "One abrupt interface between two stoichiometric slabs in vacuum, at 0 K, with the film strained to the substrate. Indices are on the axes of each space group's standard setting. Each crystal was relaxed beforehand in r²SCAN+rVV10 in VASP. The learned potential PET-MAD ranked its faces and endings, and with D3 chose the arrangement, and but for magnetic metals and some other magnets set the film's thinning and inner displacements and each slab's far face, which DFT holds as they are. r²SCAN+rVV10 in our DFT code (PAW, 480 eV, dipole correction) relaxed up to 6 Å on each side of the interface, and the same atoms of each slab alone, for up to three pairs of endings. The values are those of the pair with the highest work of separation less the cost of its two cuts, which is the potential's less what the bare slabs gain in DFT.", "check_against_measurements": {"summary": "The works were compared with published values for 30 pairs. The 6 pairs of solid elements, whose values rest on estimated surface energies, were 0.27 J/m² off (root mean square), but the 24 of a metal on a carbide, nitride or boride, mostly measured as liquid drops and then raised by 28% (the median by which the solid metals' calculated surface energies exceed their liquids' measured surface tensions), were 1.3 J/m² too high on average, and their differences hardly beat predicting none (1.15 against 1.26 J/m²). The work functions of 41 faces, nearly all of elements, were 0.31 eV off, and 0.11 eV too low on average. Works between other compounds, and the distance, are unchecked. About a fifth of the library was added after this comparison: most of its magnets, ordered alloys and semimetals, every crystal of over 24 atoms, and those with Pr, Nd or a noble gas.", "properties": {"work of separation": {"bar": "missed, with an error in a change of 1.18 J/m², against a bar of 0.45 and 1.44 for predicting no change", "least_change_taken_as_resolved": "1.45 J/m²"}, "contact potential": {"bar": "missed, with an error in a change of 0.41 eV, against a bar of 0.30 and 0.82 for predicting no change", "least_change_taken_as_resolved": "0.45 eV"}}}, "warnings": ["Nothing tests how far the two crystals would react in time, or whether this interface could be grown. Other faces, endings or oxygen contents can give very different values."], "caution": "Some of these results are doubtful; see the notes after them.", "substrate": {"formula": "Ag3Sn", "space_group": "Pmmn", "lattice_lengths_A": [4.764, 6.022, 5.165], "face": "(001)", "cells_in_the_ending": 1, "outer_planes_before_relaxing": "AgSn, Ag₂ at 0.9 Å, Ag₂ at 2.6 Å", "on_the_relaxed_bare_face": "each element's outermost atom lies at a depth of 0.0 Å for Sn and 0.3 Å for Ag", "bare_work_function_eV": 4.44}, "film": {"formula": "NiS", "space_group": "R3m", "lattice_lengths_A": [9.471, 9.471, 3.118], "face": "(10-11)", "cells_in_the_ending": 1, "outer_planes_before_relaxing": "S, Ni at 0.4 Å, Ni₂ at 1.1 Å, S₂ at 1.9 Å", "on_the_relaxed_bare_face": "each element's outermost atom lies at a depth of 0.0 Å for S and 1.2 Å for Ni", "note": "The lattice lengths are the unstrained crystal's, and the bare levels the strained film's.", "bare_work_function_eV": 5.51}, "fit": "2 cells of NiS(10-11) on 2 of Ag₃Sn(001), with [10-1-2] along [010], in 57.4 Å² and 96 atoms; the film is strained by +2.9% and +0.6% in the plane and −1.4% along its normal", "values": {"work_of_separation_J_per_m2": 1.2, "shortest_distance_across_A": 2.51, "contact_potential_eV": 1.08}, "standard_errors": {}, "definitions": {"work_of_separation_J_per_m2": "The energy to part the interface into two relaxed slabs, with the film still strained.", "shortest_distance_across_A": "The shortest distance between an atom of the substrate and one of the film.", "contact_potential_eV": "The film's work function less the substrate's, on the bare faces that join."}, "search": ["the learned potential PET-MAD, with D3's dispersion, relaxed 32 placings, and has a work of separation of 1.23 J/m² for this one", "Ag₃Sn ends, before relaxing and in one cell of its face, in AgSn, Ag₂ at 0.9 Å, Ag₂ at 2.6 Å", "NiS ends, before relaxing and in one cell of its face, in S, Ni at 0.4 Å, Ni₂ at 1.1 Å, S₂ at 1.9 Å"], "other_endings": [], "bonding": "shortest distance across 2.51 Å (S–Ag, the film's atom first); contacts within 1.17 times their covalent radii and 0.7 Å of both atoms' shortest: S–Ag 7.0 per nm² at 2.51–2.87 Å, Ni–Sn 7.0 per nm² at 2.71–2.73 Å, Ni–Ag 13.9 per nm² at 2.78–3.05 Å", "structure": {"cell_A": [[0.0, 6.022, 0.0], [-9.527, 0.0, 0.0], [0.0, 0.0, 38.4]], "symbols": "Sn Ag Ag Ag Ag Ag Ag Sn Sn Ag Ag Ag Ag Ag Ag Sn Sn Ag Ag Ag Ag Ag Ag Sn Sn Ag Ag Ag Ag Ag Ag Sn Sn Ag Ag Ag Ag Ag Ag Sn Sn Ag Ag Ag Ag Ag Ag Sn S S Ni Ni Ni S S S Ni Ni Ni S S S Ni Ni Ni S S S Ni Ni Ni S S S Ni Ni Ni S S S Ni Ni Ni S S S Ni Ni Ni S S S Ni Ni Ni S", "substrate_atoms": 48, "positions_from_the_learned_potential_A": [[-2.38, 0.0, 6.51], [-2.38, 3.01, 6.74], [-4.76, 1.47, 7.38], [-4.76, 4.55, 7.39], [-2.38, 1.47, 9.14], [-2.38, 4.54, 9.14], [-4.77, 6.02, 9.94], [-4.76, 3.01, 9.99], [-2.38, 0.0, 11.72], [-2.38, 3.01, 11.74], [-4.76, 1.5, 12.59], [-4.76, 4.52, 12.59], [-2.38, 1.51, 14.27], [-2.38, 4.52, 14.27], [-4.76, 0.0, 15.12], [-4.76, 3.01, 15.14], [-2.38, 6.01, 16.85], [-2.38, 2.98, 16.92], [-4.7, 1.48, 17.75], [-4.81, 4.5, 17.76], [-2.39, 1.49, 19.56], [-2.39, 4.6, 19.25], [-4.65, 5.99, 20.29], [-4.89, 2.99, 20.33], [-7.14, 0.0, 6.51], [-7.14, 3.01, 6.74], [-9.52, 1.47, 7.38], [-9.53, 4.55, 7.39], [-7.14, 1.47, 9.14], [-7.14, 4.54, 9.14], [-0.0, 6.02, 9.94], [-0.0, 3.01, 9.99], [-7.15, 0.0, 11.72], [-7.15, 3.01, 11.74], [0.0, 1.5, 12.59], [0.0, 4.52, 12.59], [-7.15, 1.51, 14.27], [-7.15, 4.52, 14.27], [0.0, 0.0, 15.12], [0.0, 3.01, 15.14], [-7.15, 6.01, 16.85], [-7.14, 3.04, 16.88], [-0.06, 1.48, 17.75], [-9.49, 4.49, 17.76], [-7.14, 1.54, 19.2], [-7.15, 4.59, 19.57], [-0.11, 5.99, 20.29], [-9.4, 2.99, 20.33], [-0.63, 3.02, 31.89], [-4.12, 3.02, 31.89], [-3.79, 4.92, 30.93], [-0.97, 4.92, 30.94], [-2.37, 2.85, 30.49], [-2.38, 0.48, 30.2], [-0.82, 3.77, 29.01], [-3.93, 3.76, 29.01], [-3.62, 5.91, 28.34], [-1.13, 5.91, 28.35], [-2.37, 3.89, 27.44], [-2.37, 1.57, 27.21], [-0.77, 5.0, 26.2], [-3.98, 5.0, 26.2], [-8.39, 4.07, 25.45], [-5.88, 4.07, 25.45], [-2.37, 5.04, 24.64], [-2.37, 2.67, 24.4], [-0.71, 0.11, 23.3], [-4.03, 0.11, 23.31], [-8.38, 5.14, 22.63], [-5.89, 5.14, 22.64], [-2.37, 5.85, 21.96], [-2.37, 3.7, 21.6], [-5.39, 0.01, 31.89], [-8.89, 0.01, 31.89], [-8.55, 1.91, 30.93], [-5.73, 1.91, 30.94], [-7.14, 5.86, 30.49], [-7.14, 3.49, 30.2], [-5.59, 0.75, 29.01], [-8.69, 0.75, 29.01], [-8.38, 2.9, 28.34], [-5.89, 2.9, 28.35], [-7.14, 0.88, 27.44], [-7.14, 4.58, 27.21], [-5.52, 1.99, 26.22], [-8.75, 1.99, 26.22], [-3.63, 1.06, 25.44], [-1.12, 1.06, 25.45], [-7.14, 2.01, 24.68], [-7.14, 5.7, 24.41], [-5.5, 3.1, 23.35], [-8.76, 3.11, 23.35], [-3.64, 2.15, 22.58], [-1.11, 2.15, 22.58], [-7.13, 2.84, 21.89], [-7.14, 0.63, 21.56]], "relaxed_positions_A": [[-2.38, 0.0, 6.51], [-2.38, 3.01, 6.74], [-4.76, 1.47, 7.38], [-4.76, 4.55, 7.39], [-2.38, 1.47, 9.14], [-2.38, 4.54, 9.14], [-4.77, 6.02, 9.94], [-4.76, 3.01, 9.99], [-2.38, 0.0, 11.72], [-2.38, 3.01, 11.74], [-4.76, 1.5, 12.59], [-4.76, 4.52, 12.59], [-2.38, 1.51, 14.27], [-2.38, 4.52, 14.27], [-4.76, 0.0, 15.12], [-4.76, 3.01, 15.14], [-2.38, 6.01, 16.86], [-2.38, 2.97, 16.91], [-4.7, 1.47, 17.77], [-4.79, 4.49, 17.75], [-2.38, 1.47, 19.56], [-2.38, 4.61, 19.24], [-4.66, 5.98, 20.32], [-4.91, 2.98, 20.34], [-7.14, 0.0, 6.51], [-7.14, 3.01, 6.74], [-9.52, 1.47, 7.38], [-9.53, 4.55, 7.39], [-7.14, 1.47, 9.14], [-7.14, 4.54, 9.14], [-0.0, 6.02, 9.94], [-0.0, 3.01, 9.99], [-7.15, 0.0, 11.72], [-7.15, 3.01, 11.74], [0.0, 1.5, 12.59], [0.0, 4.52, 12.59], [-7.15, 1.51, 14.27], [-7.15, 4.52, 14.27], [0.0, 0.0, 15.12], [0.0, 3.01, 15.14], [-7.14, 5.98, 16.86], [-7.14, 3.0, 16.87], [-0.06, 1.47, 17.77], [-9.5, 4.49, 17.75], [-7.14, 1.46, 19.21], [-7.14, 4.53, 19.49], [-0.1, 5.98, 20.32], [-9.37, 2.98, 20.34], [-0.63, 3.03, 31.97], [-4.12, 3.03, 31.97], [-3.79, 4.93, 31.01], [-0.97, 4.92, 31.01], [-2.38, 2.85, 30.56], [-2.38, 0.49, 30.27], [-0.82, 3.77, 29.09], [-3.93, 3.77, 29.09], [-3.62, 5.92, 28.42], [-1.13, 5.92, 28.42], [-2.37, 3.89, 27.51], [-2.37, 1.58, 27.29], [-0.77, 5.0, 26.24], [-3.98, 5.0, 26.24], [-8.39, 4.07, 25.51], [-5.88, 4.07, 25.51], [-2.37, 5.05, 24.67], [-2.38, 2.67, 24.45], [-0.7, 0.14, 23.33], [-4.05, 0.14, 23.33], [-8.38, 5.17, 22.68], [-5.9, 5.17, 22.68], [-2.38, 5.88, 21.99], [-2.37, 3.72, 21.59], [-5.39, 0.02, 31.97], [-8.89, 0.02, 31.97], [-8.55, 1.92, 31.01], [-5.73, 1.91, 31.01], [-7.14, 5.86, 30.56], [-7.14, 3.5, 30.27], [-5.59, 0.76, 29.09], [-8.69, 0.76, 29.09], [-8.38, 2.91, 28.42], [-5.9, 2.91, 28.42], [-7.14, 0.88, 27.51], [-7.14, 4.59, 27.29], [-5.52, 2.0, 26.26], [-8.76, 2.0, 26.26], [-3.63, 1.06, 25.5], [-1.12, 1.06, 25.5], [-7.14, 2.03, 24.72], [-7.14, 5.7, 24.47], [-5.49, 3.13, 23.37], [-8.79, 3.13, 23.37], [-3.63, 2.19, 22.59], [-1.12, 2.19, 22.59], [-7.14, 2.88, 21.91], [-7.14, 0.65, 21.59]], "largest_force_eV_per_A": 0.021}, "notes_on_the_results": {"warnings": ["Alone, the slab of NiS has rearranged, moving an atom of S by 2.0 Å. Its bare levels are that slab's, and the work is measured against it."]}, "run_times": ["structure search with the learned potential PET-MAD and D3 (96 atoms): 192 s on 16 vCPUs (AMD EPYC).", "r²SCAN+rVV10 relaxation of a slab in our DFT code, 3 runs (48 to 96 atoms): 50 to 279 s each on 16 vCPUs (AMD EPYC).", "r²SCAN+rVV10 single point of a slab in our DFT code, 3 runs (48 to 96 atoms): 40 to 226 s each on 16 vCPUs (AMD EPYC)."]}